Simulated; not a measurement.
{"formula": "CaAg2O4", "space_group": "I4_1/a", "property": "point defect", "of": {"defect": "Li on Ca's site"}, "method": {"name": "r²SCAN supercell at one k-point, searched from several starting structures in PBEsol, corrected for its size, and set against HSE06's band edges", "program": "VASP 6.6.1, with our DFT code for the band edges and the permittivity, and pydefect 0.10.1 for the correction", "known_error": "Twenty-four acceptors' levels were 0.26 eV from measured ones on average, and mostly too deep, and localised holes were up to 0.8 eV too deep; formation energies were 0.5 eV off for Schottky and Frenkel pairs, nearly all in halides, and a like calculation of neutral oxygen vacancies was 0.8 eV off."}, "notes": ["Charges from +1 to −1 were calculated, in a supercell of 70 atoms whose images lie 10.1 Å apart. There, at one mean-value k-point, away from Γ, VASP relaxed ten defect structures with PBEsol, and then, with r²SCAN, the best at each charge that the defect held. A relaxation stops, often at its first step in the second functional, once it is predicted to gain under 4 meV more in the first or 8 meV in the second, and that gain is counted. One that runs out of steps may have up to 50 meV left. The size correction (after Kumagai and Oba) uses a static permittivity of 10.5 to 13.5 by axis.", "The remaining notes are on the crystal's structure and ground state.", "In our tests on oxides and fluorides of Cu or Ag that is beyond divalent, the gap in r²SCAN was typically 45 to 65% narrower than HSE06's, which may itself be too wide."], "caution": "Some of these results are doubtful; see the notes after them.", "structure": {"origin_choice": 2, "cell": {"a": 5.939, "c": 10.056}, "sites": [["Ag", "8c", 0, 0, 0], ["Ca", "4b", 0, 0.25, 0.625], ["O", "16f", 0.1488, 0.0456, 0.8233]], "relaxed_in": "r²SCAN", "starting_structure": "a calculated one from the Materials Project"}, "values": {"host_band_gap_eV": 2.48, "stable_charges": [0, -1], "further_charges_may_be_stable": true, "transition_levels": [{"charges": "0/-1", "above_valence_band_eV": 0.55, "below_conduction_band_eV": 1.93, "kind": "hole localised at the defect"}], "formation_energy_with_fermi_level_at_valence_band_top_eV": {"0": 3.44, "-1": 3.99}, "formation_energy_with_fermi_level_in_mid_gap_eV": 2.75, "growth_for_these_energies": {"chemical_potentials_from_elements_at_0_K_eV": {"Li": -3.08, "Ca": -6.1}, "in_equilibrium_with": ["solid CaAgO₂ (structure by analogy)", "solid Ag₃O from the Materials Project", "solid LiAg₃O₂ from the Materials Project"]}, "unpaired_electrons": {"0": 1, "-1": 0}, "capture_of_a_carrier": {"charge_before": 0, "captures": "electron", "zero_phonon_line_eV": 1.93, "relaxation_energy_eV": 0.2, "mean_phonon_energy_meV": 47, "huang_rhys_factor": 4.3, "classical_barrier_to_nonradiative_capture_eV": 3.62, "emission_peak_if_radiative_eV": 1.72, "emission_width_at_300_K_eV": 0.27}}, "ground_state": {"method": "r²SCAN", "program": "our DFT code", "energy_above_hull_meV_per_atom": 0, "magnetic_order": "none"}, "notes_on_the_results": {"notes": ["Aligned by the mean electrostatic potential, HSE06's valence-band top lies 0.92 eV below r²SCAN's, and its conduction-band bottom 0.26 eV above r²SCAN's, whose gap is 1.30 eV with the supercell's settings. Unless it is said below, a deep level stays put while those edges move, so its depth changes by that edge's shift.", "At the level (0/−1) the hole is localised on a single O (one with 2 Ag and 1 Ca neighbours). Its energy is taken from the orbital that it empties, in the distorted cell with that orbital filled, since r²SCAN would spread it out, and moves with the valence-band top from r²SCAN to HSE06. It isn't known whether the defect can turn positive, since no starting structure put a second hole into the first one's distortion.", "At a charge of −1, it has 8 O at 2.46 to 2.54 Å, where Ca had 8 O at 2.47 to 2.50 Å. At a charge of 0 the defect has the localised hole. 49% of its orbital is on one O, with 12% on one Ag and 8% on another O nearby. The first O's 2 bonds to Ag, of 1.99 Å, shorten by 0.02 Å, and its bond to Ca, of 2.47 Å, lengthens by 0.06 Å. Farther out, one Li at 2.47 Å moves most, by 0.37 Å outwards.", "By these energies the crystal can't form from O₂ at 1000 K and 1 bar (−1.10 eV for O), so the growth that needs the least of that gas is taken, whether or not it is the best.", "At a charge of 0 the defect can capture an electron from the conduction-band bottom, which frees 1.93 eV. The atoms then move, by 1.7 amu^½ Å in mass-weighted distance, and give 0.20 eV to phonons, so the emission peaks at 1.72 eV. Of that relaxation, 0.08 eV is the correction for the cell's size, mostly for the ions' polarisation beyond it. The motion and its forces are only those within the cell. By the forces that set off that motion, the phonons' mean energy is 47 meV, and so the Huang–Rhys factor is 4.3. That makes the band 0.23 eV wide at half its height in the cold, and 0.27 eV at 300 K. The two states' parabolas cross 3.6 eV up, which is the classical barrier to capture without light. Any error in HSE06's gap passes into these energies. Stiff modes rule the phonons' mean energy, so the Huang–Rhys factor is a lower bound. In our tests in GaN, this method's emission peaks were 0.15 to 0.9 eV too low.", "Only the nearest neighbours are listed, so longer bonds may be left out. HSE06 often makes so wide a gap too narrow, by a few tenths of an eV or, in the widest, by over 2 eV, so levels may lie further from one edge or both than is given, and one just inside the true gap may be missed. The edges' error also passes into the formation energies of charged states, and of those with a shallow or localised carrier.", "The remaining notes are on the crystal's structure and ground state.", "Learned potentials relaxed some other structures of this formula and put them higher, and DFT didn't calculate them, so one may still be lower."]}, "run_times": {"this_property": ["Our DFT code, r²SCAN single point (14 atoms, 4×4×4 k-mesh): 6 s on 4 vCPUs (Intel Xeon Platinum 8488C).", "Our DFT code, HSE06 single point with band energies (14 atoms, 5×5×5 k-mesh, bands at 2 k-points): 89 s on 16 vCPUs (Intel Xeon).", "Our DFT code, r²SCAN single point with band energies (14 atoms, 5×5×5 k-mesh, bands at 4 k-points): 15 s on 4 vCPUs (Intel Xeon).", "Our DFT code, r²SCAN DFPT Γ-point phonons, permittivity and Born charges with their ground state (14 atoms, 128 k-points, further k-points of its own for the field's response): 41 s on 16 vCPUs (AMD EPYC).", "pydefect, finite-size charge corrections, 16 runs: 2 to 3 s each on 4 vCPUs (AMD EPYC), summing to 46 s.", "Its runs, timed or not, include those on the perfect crystal, and any on an element, but not those behind its hull of competing phases."]}}